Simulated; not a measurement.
{"formula": "WCo7", "space_group": "P-6m2", "property": "surface energy and work function", "of": {"face": "(1 0 -1 1)", "terminations": ["2 Co, with WCo at 0.48 Å beneath it as cut", "2 Co, with 2 Co at 0.51 Å and WCo at 1.48 Å beneath it as cut"]}, "method": {"name": "r²SCAN on a slab", "program": "dft", "known_error": "In our r²SCAN tests on four faces of Fe and Ni, work functions were 0.25 to 1.0 eV too low, and Fe's mean surface energy matched measurement; other magnets' are untested."}, "notes": ["The slab was started in the crystal's magnetic order, and no other was tried at the face.", "The surface stress is rough: in our test on one face of a metal, it went from 0.8 to 1.9 N/m with the mesh and the thickness.", "The moments are sizes, for each element's outermost atoms, however deep those lie. Each is within a sphere whose radius is about 0.4 of its atom's shortest bond, so a change in that bond at the face changes the value by that alone.", "The cut breaks 50.2 Co–Co (2.48 to 2.60 Å) and 16.7 W–Co (2.51 to 2.52 Å) bonds per nm², for the two new faces together.", "The slab's two sides differ, so its energy and stress are their means, and any pair of numbers is in the order of the terminations.", "The slab is bare and stoichiometric. A learned potential (PET-OMat) chose its cut and starting positions, from which r²SCAN relaxed it, with its middle held. A reconstruction may have been missed, and no other thickness was tried.", "The values leave out spin–orbit coupling.", "The remaining notes are on the crystal's structure and ground state.", "r²SCAN puts the magnetic metals Cr, Fe and Co too low in energy beside many of their compounds, so one that has been made can seem unstable, most of all where that element is among its competing phases.", "r²SCAN can give a metal moments that are too large, or that the real one lacks, and can choose the wrong order."], "values": {"mean_surface_energy_J_per_m2": 2.72, "work_function_eV": [4.47, 4.56], "mean_tensile_surface_stress_averaged_over_directions_N_per_m": 1.5, "outer_atoms_move_out_from_slab_middle_A": [{"Co": -0.14}, {"Co": -0.05}], "moment_within_spheres_of_topmost_atoms_μB": [{"Co": 2.0, "W": 0.5}, {"Co": 1.95, "W": 0.47}], "their_moment_within_spheres_in_the_crystal_μB": [{"Co": {"least": 1.33, "greatest": 2.03}, "W": 0.49}, {"Co": 1.42, "W": 0.49}]}, "structure": {"cell": {"a": 5.03, "c": 4.048}, "sites": [["W", "1a", 0, 0, 0], ["Co", "1d", "1/3", "2/3", 0.5], ["Co", "3j", 0.4991, 0.5009, 0], ["Co", "3k", 0.8277, 0.1723, 0.5]], "relaxed_in": "r²SCAN", "starting_structure": "an ordered model of a disordered alloy, made by putting other elements into a structure from the Materials Project or the Crystallography Open Database and relaxing it with the learned potential PET-OMat", "slab": {"atoms": 32, "thickness_A": 11.9, "surface_cell": {"a": 5.03, "b": 6.46, "gamma": 67.1}}}, "ground_state": {"method": "r²SCAN", "program": "dft", "energy_above_hull_meV_per_atom": 161, "magnetic_order": "ferromagnetic"}, "notes_on_the_results": {"notes": ["Another cut of this face gives 2.82 J/m², as the mean of its two sides."]}, "run_times": {"this_property": ["The learned potential PET-OMat, first guess at the structure, which DFT may not use (8 atoms): 9 s on 4 vCPUs (AMD EPYC).", "The learned potential PET-OMat, screening and relaxations of candidate slabs, 3 runs (at most 96 atoms): from 42 s (1 face) to 88 s (12 faces) on 16 vCPUs, summing to 3.1 min.", "r²SCAN relaxation in a fixed cell, 5 runs (spin-polarised, cell with vacuum): from 46 s (24 atoms, 64 k-points, 5 steps) to 3.9 min (32 atoms, 64 k-points, 6 steps) on 16 vCPUs (AMD EPYC), summing to 9.8 min.", "r²SCAN single point, 8 runs (spin-polarised): from 18 s (8 atoms, 2,057 k-points) to 3.5 min (32 atoms, 121 k-points, cell with vacuum) on 16 vCPUs (AMD EPYC), summing to 12 min.", "Together these used 6.7 vCPU-hours.", "These runs were for 5 cuts of its faces together."]}}